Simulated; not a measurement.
{"material": "amorphous Ti₈₀Si₁₅Ba₅ oxide", "family": "optical oxide films and glasses", "design": {"base": "Ti", "second": "Si", "second_percent": 15, "third": "Ba", "third_percent": 5, "fourth": null, "fourth_percent": 0}, "nominal_atomic_percent": {"Ba": 1.69, "O": 66.1, "Si": 5.08, "Ti": 27.12}, "method": "One cell of this glass, which learned potentials quenched from the melt and DFT then relaxed. One cell's values scatter about the glass's. Springs kept the hot anions from pairing. So fast a quench leaves more disorder than a real glass has, and the composition may really crystallise or unmix. VASP then calculated the cells in r²SCAN+rVV10 at one k-point, without spin. A cell counts as relaxed if no force is over 0.15 eV/Å. A learned potential proposes how the ions follow a strain or a field, and directions in which it slides are pinned. That can leave one cell's modulus a fifth too high. The moduli are Voigt's averages, an upper bound. Neighbours are counted within 1.32 times the cation's usual distance to its three nearest anions, and their means are over the cations. The mean bond length averages each kind of bond's median. The formation energy is from the elements' crystals and molecules, whose runs had their own cutoff and k-meshes, with no correction. The electrons' responses are plain r²SCAN's. The spectrum is of independent electrons on a finer mesh, with the empty bands raised by HSE06's shift. Tauc's line is fitted where α is 30,000 to 200,000 per cm, and no gap is given where it ends well below the cells' lowest transitions. The index is at 633 nm, from ε∞ in a finite field, with that spectrum's dispersion.", "check_against_measurements": {"summary": "Against measurements on dense films and bulk glasses of oxides and oxynitrides, this method's mean error, and its root-mean-square error in a change, were: density 1% low and 5% (45 cases); Young's modulus 18% low and 21% (29 cases); index 1% high and 3% (34 cases); dielectric constant κ 3% low and 37% (76 cases); Tauc gap 13% low and 23% (31 cases, and 1 with no value). Over amorphous materials of all sorts, they were 1% high and 2% for 50 bond lengths, and 1% high and 13% for 53 coordination numbers. No formation energy or thermal conductivity was compared.", "properties": {"density": {"bar": "met", "least_change_taken_as_resolved": "12%"}, "Young's modulus": {"bar": "missed, with an error in a change of 21% (23% among films), against a bar of 11% and 64% for predicting no change", "least_change_taken_as_resolved": "26%"}, "refractive index": {"bar": "missed, with an error in a change of 4.1% among films, against a bar of 3.5% and 19% for predicting no change", "least_change_taken_as_resolved": "7%"}, "dielectric constant κ": {"bar": "missed, with an error in a change of 37% (45% among films), against a bar of 15% and 90% for predicting no change", "least_change_taken_as_resolved": "57%"}, "Tauc gap": {"bar": "missed, with an error in a change of 23%, against a bar of 9% and 39% for predicting no change", "least_change_taken_as_resolved": "26%"}, "mean bond length": {"bar": "missed, with an error in a change of 2.7% among films, against a bar of 2% and 22% for predicting no change", "least_change_taken_as_resolved": "4%"}, "mean coordination number": {"bar": "missed, with an error in a change of 13% (15% among films), against a bar of 10% and 69% for predicting no change", "least_change_taken_as_resolved": "17%"}}}, "atoms_in_the_cell": {"Ba": 1, "O": 65, "Si": 5, "Ti": 27}, "density_g_per_cm3": 3.795, "youngs_modulus_gpa": 112.529, "mean_coordination": 5.394, "mean_bond_length_angstrom": 1.958, "formation_energy_ev_per_atom": -3.249, "static_dielectric_constant": 21.582, "refractive_index": 2.256, "tauc_gap_ev": 4.112, "bulk_modulus_gpa": 94.494, "shear_modulus_gpa": 43.23, "electronic_dielectric_constant": 4.812, "hse06_gap_between_levels_at_gamma_ev": 4.021, "failures": [], "structure_from_the_learned_potential": {"cubic_cell_side_angstrom": 10.446, "positions_angstrom": {"Ba": [[8.063, 4.606, 8.977]], "O": [[10.181, 5.827, 1.921], [7.096, 7.225, 8.174], [8.492, 9.513, 6.05], [5.057, 10.243, 3.471], [7.42, 9.579, 0.474], [10.121, 6.383, 7.416], [0.17, 0.548, 9.682], [3.244, 6.838, 0.605], [7.086, 2.896, 3.704], [9.784, 0.3, 1.664], [5.09, 4.189, 2.16], [9.755, 8.718, 3.224], [5.29, 3.847, 5.766], [5.394, 0.883, 10.023], [8.681, 3.217, 1.158], [2.792, 0.02, 9.25], [5.086, 4.472, 8.354], [8.187, 1.385, 9.992], [0.218, 2.725, 2.537], [6.357, 5.91, 4.204], [10.367, 3.712, 6.846], [1.346, 0.341, 3.415], [2.051, 9.845, 1.051], [6.778, 9.673, 8.208], [6.172, 0.774, 5.615], [7.597, 5.067, 2.034], [0.623, 5.872, 10.005], [7.433, 7.921, 2.768], [0.203, 8.281, 0.762], [6.261, 3.359, 10.406], [2.337, 2.804, 3.995], [0.572, 3.09, 10.246], [1.505, 8.234, 8.642], [7.866, 4.71, 6.439], [9.403, 8.827, 8.534], [5.971, 6.852, 0.467], [8.646, 6.925, 10.403], [2.401, 6.524, 6.743], [3.401, 3.003, 9.96], [3.992, 1.98, 7.498], [0.768, 8.498, 5.819], [6.702, 1.351, 1.747], [1.246, 1.302, 7.248], [3.518, 1.559, 1.631], [4.687, 2.3, 3.864], [0.026, 1.886, 5.008], [8.958, 4.466, 4.245], [4.303, 9.576, 7.09], [3.507, 8.298, 4.852], [2.58, 5.125, 8.731], [2.465, 4.55, 1.721], [4.698, 7.068, 2.716], [1.83, 7.646, 3.004], [2.81, 3.914, 6.276], [6.038, 8.435, 5.387], [4.586, 9.104, 0.748], [3.27, 5.811, 4.261], [7.764, 10.286, 3.674], [8.735, 7.129, 5.453], [8.987, 1.499, 7.111], [4.519, 7.723, 8.942], [3.224, 0.727, 5.486], [0.62, 5.828, 4.842], [6.541, 2.134, 7.96], [4.917, 6.538, 6.552]], "Si": [[10.131, 6.736, 0.575], [10.41, 2.079, 6.611], [0.986, 1.907, 3.731], [4.582, 7.613, 0.106], [6.884, 0.705, 0.237]], "Ti": [[6.704, 3.391, 1.714], [0.922, 9.286, 2.506], [5.538, 8.165, 7.533], [6.297, 1.108, 3.766], [7.885, 8.359, 9.327], [5.092, 2.817, 9.037], [7.77, 8.473, 4.714], [9.826, 1.754, 0.454], [4.477, 9.83, 5.14], [9.681, 8.233, 6.73], [7.314, 0.755, 7.175], [2.989, 6.315, 2.353], [1.091, 9.543, 9.899], [8.488, 9.556, 2.203], [1.329, 6.513, 8.294], [9.676, 5.139, 5.876], [1.784, 7.142, 5.062], [2.938, 0.561, 7.419], [4.74, 6.836, 4.695], [3.735, 0.201, 0.4], [3.776, 5.111, 7.204], [6.471, 6.504, 2.224], [3.837, 2.624, 5.542], [2.047, 4.117, 10.292], [6.889, 4.304, 4.981], [9.469, 4.262, 2.509], [3.619, 3.059, 2.539]]}}, "structure_relaxed_by_dft": {"cubic_cell_side_angstrom": 10.453, "positions_angstrom": {"Ba": [[7.994, 4.675, 8.984]], "O": [[10.2, 5.854, 1.923], [7.11, 7.251, 8.174], [8.485, 9.473, 6.014], [5.053, 10.275, 3.482], [7.42, 9.607, 0.461], [10.124, 6.371, 7.408], [0.188, 0.559, 9.701], [3.233, 6.825, 0.606], [7.083, 2.901, 3.719], [9.77, 0.301, 1.655], [5.102, 4.202, 2.188], [9.729, 8.708, 3.195], [5.26, 3.909, 5.785], [5.396, 0.898, 10.041], [8.684, 3.214, 1.192], [2.827, 0.021, 9.274], [5.085, 4.483, 8.381], [8.201, 1.405, 10.0], [0.229, 2.705, 2.527], [6.391, 5.943, 4.211], [10.365, 3.69, 6.843], [1.343, 0.325, 3.416], [2.067, 9.868, 1.065], [6.783, 9.695, 8.2], [6.191, 0.795, 5.636], [7.615, 5.076, 2.037], [0.613, 5.892, 10.002], [7.391, 7.953, 2.746], [0.253, 8.296, 0.758], [6.254, 3.357, 10.44], [2.333, 2.794, 4.004], [0.582, 3.115, 10.271], [1.491, 8.241, 8.64], [7.87, 4.721, 6.43], [9.406, 8.847, 8.495], [5.947, 6.807, 0.459], [8.651, 6.985, 10.429], [2.414, 6.519, 6.736], [3.407, 3.039, 9.992], [4.021, 1.976, 7.523], [0.763, 8.498, 5.79], [6.72, 1.359, 1.759], [1.273, 1.301, 7.257], [3.551, 1.574, 1.644], [4.688, 2.309, 3.893], [0.017, 1.86, 5.011], [8.976, 4.444, 4.237], [4.323, 9.581, 7.095], [3.504, 8.291, 4.859], [2.572, 5.128, 8.726], [2.458, 4.553, 1.735], [4.699, 7.062, 2.72], [1.824, 7.65, 3.01], [2.797, 3.905, 6.289], [6.028, 8.426, 5.38], [4.611, 9.087, 0.74], [3.271, 5.81, 4.258], [7.755, 10.296, 3.697], [8.744, 7.098, 5.438], [9.019, 1.434, 7.128], [4.514, 7.706, 8.93], [3.236, 0.724, 5.502], [0.627, 5.809, 4.826], [6.564, 2.172, 7.983], [4.935, 6.537, 6.548]], "Si": [[10.143, 6.765, 0.575], [10.426, 2.053, 6.621], [0.984, 1.893, 3.736], [4.57, 7.595, 0.09], [6.891, 0.729, 0.236]], "Ti": [[6.726, 3.396, 1.735], [0.916, 9.278, 2.508], [5.539, 8.146, 7.515], [6.32, 1.123, 3.794], [7.902, 8.409, 9.315], [5.08, 2.821, 9.075], [7.768, 8.423, 4.692], [9.84, 1.771, 0.457], [4.472, 9.821, 5.133], [9.686, 8.229, 6.703], [7.308, 0.78, 7.206], [2.971, 6.31, 2.363], [1.128, 9.564, 9.901], [8.463, 9.595, 2.208], [1.326, 6.512, 8.287], [9.701, 5.119, 5.865], [1.788, 7.133, 5.064], [2.969, 0.554, 7.437], [4.754, 6.835, 4.677], [3.746, 0.182, 0.434], [3.798, 5.105, 7.201], [6.473, 6.502, 2.212], [3.822, 2.623, 5.549], [2.046, 4.156, 10.305], [6.872, 4.321, 4.996], [9.507, 4.271, 2.509], [3.631, 3.075, 2.553]]}}, "run_times": ["melt and quench on the learned potential PET-MAD-S 1.6 (with VASP's single points, to correct its pressure), 6 runs (98 to 100 atoms): 6,156 to 8,752 s each on 4 vCPUs (AMD EPYC, Intel Xeon).", "r²SCAN+rVV10 relaxation in VASP, 6 runs (98 to 100 atoms): 592 to 2,189 s each on 16 vCPUs (AMD EPYC).", "r²SCAN response to a field in VASP, 4 runs (98 to 100 atoms): 1,419 to 2,280 s each on 16 vCPUs (AMD EPYC, Intel Xeon).", "r²SCAN+rVV10 force constants in VASP, 4 runs (98 to 100 atoms): 789 to 2,385 s each on 16 vCPUs (AMD EPYC).", "r²SCAN+rVV10 elastic constants in VASP, 6 runs (98 to 100 atoms): 1,626 to 3,113 s each on 16 vCPUs (AMD EPYC, Intel Xeon).", "HSE06 levels in VASP, 4 runs (98 to 100 atoms): 257 to 461 s each on 16 vCPUs (AMD EPYC).", "r²SCAN optical spectrum in VASP, 4 runs (98 to 100 atoms): 552 to 1,587 s each on 16 vCPUs (AMD EPYC, Intel Xeon)."]}